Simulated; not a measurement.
{"formula": "Ba3Cu2Sb4", "space_group": "C2/m", "property": "Bader charges", "method": {"name": "r²SCAN+rVV10, with Bader's analysis of the density", "program": "our DFT code", "known_error": "In our tests on over 100 crystals, our DFT code's and VASP's mean charges of an element differed by 0.01 e in the median, and by about 0.3 e at most, in perchlorates, where our DFT code's match a calculation with all the electrons."}, "notes": ["Sites are numbered by element in the order of the structure's list, and are given only where an element's atoms differ by 0.05 e or more.", "A Bader charge is not an oxidation state: in a salt it's usually smaller, and in an alloy it also counts how the atoms share the space.", "Our own script averages the atoms' charges, and gives any maximum of the density on a bond between two like atoms of a non-metal or metalloid to those atoms.", "Electrons between the atoms, as in an electride, count as an atom's unless the density has a maximum there.", "The values leave out spin–orbit coupling."], "values": {"mean_charges_e": {"Ba": 1.28, "Cu": -0.15, "Sb": -0.88}, "charges_of_unlike_sites_e": {"Sb1": -0.8, "Sb2": -0.97}, "mean_basin_volumes_Å3": {"Ba": 29.7, "Cu": 18.5, "Sb": 41.3}}, "structure": {"cell": {"a": 17.814, "b": 4.592, "c": 7.736, "beta": 112.99}, "sites": [["Ba", "2a", 0, 0, 0], ["Ba", "4i", 0.1465, 0, 0.6037], ["Cu", "4i", 0.3403, 0, 0.0512], ["Sb", "4i", 0.2066, 0, 0.1276], ["Sb", "4i", 0.4904, 0, 0.3123]], "relaxed_in": "r²SCAN+rVV10", "starting_structure": "a calculated one from the Open Quantum Materials Database"}, "ground_state": {"method": "r²SCAN+rVV10", "program": "our DFT code", "energy_above_hull_meV_per_atom": 89, "magnetic_order": "none"}, "notes_on_the_results": {"notes": ["The remaining notes are on the crystal's structure and ground state.", "Another structure of this formula, one from Alexandria in space group C2/m too but with its atoms arranged differently, lies 50 meV per atom below the crystal."]}, "run_times": {"this_property": ["Our DFT code, r²SCAN+rVV10 single point with Bader charges (9 atoms, 405 k-points): 35 s on 16 vCPUs (Intel Xeon)."]}}